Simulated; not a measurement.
{"formula": "Co2RuZnN", "space_group": "P4/mmm", "property": "electric field gradients and quadrupole couplings", "method": {"name": "r²SCAN", "program": "dft", "known_error": "In our tests on 74 crystals, none a known magnet or with a U, 83 quadrupole couplings lay typically 10% from the measured ones, but small ones can be far off, and in four salts with nearly degenerate d orbitals Fe's Mössbauer splittings were mostly 1.6 to 3 times too large."}, "notes": ["The gradients are for atoms at rest. Vzz is the tensor's principal value of largest size. A coupling is the size of eQVzz/h, for the isotope's tabulated quadrupole moment Q (Stone, IAEA, INDC(NDS)-0833, 2021).", "The gradients are those of the magnetic state, whose order, uneven filling of the orbitals or slight distortion can give a site a gradient or an asymmetry that the structure's symmetry forbids. Where it makes a site's atoms differ, the largest is given. An NQR line leaves out the hyperfine field of that order, which would split it.", "The remaining notes are on the crystal's structure and ground state.", "r²SCAN can give a metal moments that are too large, or that the real one lacks, and can choose the wrong order."], "caution": "Some of these results are doubtful; see the notes after them.", "structure": {"cell": {"a": 3.743, "c": 3.96}, "sites": [["Co", "2e", 0, 0.5, 0.5], ["Ru", "1a", 0, 0, 0], ["Zn", "1c", 0.5, 0.5, 0], ["N", "1b", 0, 0, 0.5]], "relaxed_in": "r²SCAN", "starting_structure": "a calculated one from the Alexandria database"}, "values": {"sites": {"Co": {"Vzz_1e21_V_per_m2": -2.38, "asymmetry": 0.03, "Vzz_axis": "at right angles to c", "isotope": "59Co", "quadrupole_coupling_size_MHz": 24.2, "highest_NQR_line_MHz": 5.19}, "Ru": {"Vzz_1e21_V_per_m2": 1.8, "asymmetry": 0.0, "isotope": "101Ru", "quadrupole_coupling_size_MHz": 20.0, "highest_NQR_line_MHz": 6.01}, "Zn": {"Vzz_1e21_V_per_m2": 3.42, "asymmetry": 0.0, "isotope": "67Zn", "quadrupole_coupling_size_MHz": 10.1, "highest_NQR_line_MHz": 3.03}, "N": {"Vzz_1e21_V_per_m2": -0.7, "asymmetry": 0.0, "isotope": "14N", "quadrupole_coupling_size_MHz": 0.346, "highest_NQR_line_MHz": 0.26}}}, "ground_state": {"method": "r²SCAN", "program": "dft", "energy_above_hull_meV_per_atom": 48, "magnetic_order": "antiferromagnetic"}, "notes_on_the_results": {"notes": ["Among the atoms of Co, Vzz lies along 2 different directions.", "By Löwdin's projections, Co's d orbitals hold 7.82 electrons, and dxy + dx²−y² − (dxz + dyz)/2 − dz² is −0.32, with z along the axis of Vzz. These counts move charge from anions to cations, so they compare only between sites with like neighbours, and to about 0.03 electron. A positive imbalance makes Vzz more positive, but uneven p orbitals, which aren't counted, often outweigh it.", "At Ru, Zn and N, a coarser mesh of k-points may change the gradient by up to a quarter, or by 0.04 × 10²¹ V/m² where it is small."]}, "run_times": {"this_property": ["r²SCAN single point with electric field gradients, 2 runs (10 atoms, spin-polarised): 43 s (1,690 k-points) and 45 s (3,388 k-points) on 16 vCPUs (AMD EPYC).", "r²SCAN single point (10 atoms, 784 k-points, spin-polarised): 2.5 min on 4 vCPUs (Intel Xeon).", "Together these used 33 vCPU-minutes."]}}